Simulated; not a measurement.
{"material": "amorphous SiO₂/largely crystalline HfO₂ with an oxide layer of 50% La and 50% Lu, at 10.9×10¹⁴ cations/cm²", "family": "thinner and thicker dipole layers between amorphous silica and largely crystalline hafnia", "design": {"dopant": "La", "codopant": "Lu", "share": 50, "cations": 12}, "added_cations_1e14_per_cm2": {"La": 5.44, "Lu": 5.44}, "method": "Learned potentials made this structure. NEP89 quenched the two films, and PET-MAD relaxed them, and then, with every mass set to 25 u, melted the middle of the stack at 5000 K, held it at 3200 K for 4.5 ps, cooled it to 1400 K in 9 ps and then to 100 K, and relaxed it. r²SCAN at 500 eV (PAW, Γ point, dipole correction) then relaxed it for up to 12 steps, towards 0.12 eV/Å. Atoms tagged 0 stayed where the potentials put them, and those tagged 2 moved as one body. The undoped stacks' and crystalline oxides' values were calculated beforehand in the DFT code, with the same PAW files. A threshold shift is the vacuum step of a blank, which is the same stack with a layer of HfO₂, less this stack's. The blank's layer has as many cations as this one. What HSE06 adds to the blank is taken from a blank with eight. No cell was tested for whether bonds still join the silica to the hafnia.", "check_against_measurements": "At this dose the method failed its check. With La, Al and Y, mean shifts from the blank were 0.37 V off, where predicting no shift gives 0.29, though the three came out in the measured order. From the stack with no layer, which wasn't the check's zero, they were 0.20 V off. The measured values were interpolated or scaled from other doses, and the other elements and quantities are unchecked at this one. Measured with La alone, in other stacks: −55 mV for each 10¹⁴/cm² (Suarez-Segovia et al., IEEE Electron Device Letters), and −0.35 V from a cap of unknown dose (Sato et al., VLSI Symposium 2008). No measured shift was compared for Lu.", "limits": "There is no silicon channel, gate metal or fixed charge, and the layer was put at the interface by hand. The potentials have no explicit long-range electrostatics. PET-MAD's energies favour large dipoles more than r²SCAN's do, so it probably exaggerates differences between layers. The slab's free faces can set its gap. The melt's height is fixed by an assumed volume for each oxide, which the added thickness mostly repeats.", "note": "This is one small glass. Its step scatters from glass to glass by 0.6 to 1.2 V, depending on the layer, so only the mean of many is a prediction. A state's shares are as the DFT code divides it among the atoms, and another division would give other shares.", "zero_of_the_shifts": "The blank only adds HfO₂ to HfO₂, which should shift nothing, yet its vacuum step lies 0.41 ± 0.05 V from that of the stack with no layer, for an unknown cause. So the zero of these shifts is unsure by about that much, and those from the blank were mostly more negative than the measured ones.", "threshold_shift_of_all_cells_V": {"mean": -0.626, "standard_error": 0.07, "cells": 127, "mean_from_the_stack_with_no_layer": -0.213}, "r2SCAN": {"vacuum_step_hafnia_less_silica_eV": -0.868, "slab_gap_eV": 4.054, "highest_filled_state_shares": {"O": 0.93, "Si": 0.02, "Hf": 0.0, "Lu": 0.04, "La": 0.01}, "lowest_empty_state_shares": {"O": 0.49, "Si": 0.02, "Hf": 0.09, "Lu": 0.04, "La": 0.36}, "threshold_shift_V": -0.942, "largest_force_left_eV_per_angstrom": 0.228, "dopants": {"La": {"effective_coordination_number": 5.36, "oxygen_bond_angstrom": 2.422, "share_of_its_oxygens_on_Si": 0.46, "share_of_its_oxygens_on_Hf": 0.46}, "Lu": {"effective_coordination_number": 5.4, "oxygen_bond_angstrom": 2.212, "share_of_its_oxygens_on_Si": 0.59, "share_of_its_oxygens_on_Hf": 0.33}}, "Si_O_Si_bridges": 38, "oxygens_on_one_Si": 20, "O_O_bonds": 0}, "structure_from_the_learned_potentials": {"cell_angstrom": [10.5, 10.5, 31.0], "elements": "O Si Si Si O O O Si O O O Si Si O Si O Si Si Si O Si O O Si O O O Si Si O O O O O Si O O Si O O Si O O O O Si O O Si O O O O Si O Si O O O Si Si O O Si O O O O O O O O Hf O O Hf O O O O Hf O O Hf Hf O Hf O O O Hf O Hf O O O O O Hf O Hf O O O Hf O O Hf O O Hf Hf O O Hf O O O O Hf Hf O O O O Hf O Hf O O Hf O O O Hf O O O Hf O Hf O O Hf O O O O Lu La O La O O O Lu La Lu O La O Lu O La Lu O O O O O O O La Lu", "tags": "111000111110010001101110010110011100010110000011001010110000011100100001212122111212211222111112212121112212111121222211221111222212112222221121111111111111111111111111111111", "positions_angstrom": [[3.931, 5.889, 13.201], [2.386, 5.581, 13.514], [6.24, 7.727, 9.492], [1.159, 3.825, 6.273], [6.919, 7.622, 6.289], [6.469, 1.469, 6.51], [10.356, 4.325, 10.299], [0.129, 5.12, 11.73], [9.437, 9.612, 12.804], [4.026, 2.05, 12.249], [5.745, 1.547, 10.326], [8.874, 3.632, 6.598], [10.361, 4.846, 8.774], [5.31, 0.472, 13.964], [3.841, 4.795, 6.077], [1.033, 4.197, 7.86], [7.846, 0.888, 7.188], [5.112, 2.738, 11.253], [3.406, 9.324, 10.446], [4.77, 3.497, 5.678], [8.398, 6.869, 15.607], [10.188, 0.723, 10.734], [2.999, 0.736, 16.647], [8.081, 8.376, 7.173], [1.217, 0.791, 8.51], [10.137, 6.646, 11.736], [1.856, 8.238, 7.691], [4.022, 0.581, 12.976], [0.664, 10.375, 9.743], [8.982, 2.022, 6.892], [10.392, 9.069, 9.142], [7.057, 7.05, 19.81], [6.073, 3.753, 11.998], [9.887, 7.494, 15.786], [2.26, 1.358, 7.407], [3.602, 4.779, 7.676], [3.718, 9.927, 8.9], [9.199, 0.511, 11.998], [2.317, 4.683, 5.484], [9.864, 4.355, 12.923], [1.776, 3.9, 16.068], [7.567, 8.204, 8.732], [1.594, 2.268, 6.258], [10.159, 4.002, 5.647], [4.715, 6.122, 5.755], [6.066, 3.047, 6.561], [1.553, 6.852, 14.116], [5.928, 9.369, 9.923], [0.318, 7.854, 8.166], [0.245, 6.421, 8.94], [1.862, 9.826, 10.681], [8.157, 9.908, 6.631], [0.574, 2.844, 16.109], [4.162, 3.597, 8.618], [1.774, 5.133, 12.033], [6.754, 0.292, 10.016], [7.372, 3.883, 6.037], [3.384, 2.216, 8.219], [7.768, 0.681, 8.773], [3.17, 9.232, 7.524], [5.41, 7.195, 6.765], [4.216, 3.823, 10.233], [6.234, 6.889, 10.841], [2.238, 10.406, 15.413], [5.585, 6.609, 8.28], [2.811, 0.039, 6.631], [4.125, 9.952, 11.806], [9.612, 7.793, 7.045], [8.996, 4.578, 7.921], [4.389, 8.449, 6.833], [5.712, 3.369, 8.133], [3.582, 7.733, 10.451], [4.18, 10.462, 25.087], [1.905, 10.401, 19.714], [5.653, 10.463, 23.702], [3.075, 0.06, 21.38], [2.888, 8.719, 25.459], [8.173, 6.961, 23.508], [4.606, 6.89, 19.693], [7.029, 10.435, 19.952], [8.483, 3.407, 21.377], [8.176, 3.462, 23.509], [9.65, 10.074, 19.473], [4.18, 3.462, 25.09], [6.765, 5.215, 23.993], [4.327, 1.745, 21.565], [8.459, 6.998, 21.374], [5.648, 6.963, 23.7], [0.081, 1.712, 25.51], [0.081, 8.713, 25.512], [5.729, 8.757, 20.274], [7.065, 3.458, 19.92], [5.813, 5.176, 20.255], [7.048, 1.723, 21.817], [1.742, 5.176, 21.894], [2.927, 10.463, 23.501], [5.328, 8.711, 25.515], [1.744, 8.637, 21.701], [9.432, 3.462, 25.09], [9.003, 1.645, 13.128], [1.514, 5.216, 23.988], [1.829, 1.739, 21.808], [9.548, 5.191, 21.697], [0.637, 10.438, 15.395], [1.518, 1.714, 23.986], [0.396, 6.965, 23.697], [7.034, 8.688, 21.859], [6.768, 1.712, 23.995], [4.465, 0.001, 19.805], [1.354, 8.522, 18.083], [5.595, 7.008, 17.607], [3.153, 6.918, 21.392], [5.652, 3.463, 23.703], [3.772, 6.715, 17.034], [1.517, 8.715, 23.985], [0.402, 10.464, 23.696], [0.079, 5.214, 25.512], [5.326, 5.214, 25.516], [4.284, 5.209, 21.622], [3.092, 3.407, 21.387], [9.43, 6.963, 25.089], [8.178, 10.456, 23.509], [1.886, 3.735, 19.693], [8.283, 5.284, 15.844], [7.2, 2.826, 15.447], [8.508, 10.45, 21.369], [2.925, 3.465, 23.505], [9.435, 10.46, 25.089], [8.139, 5.215, 25.463], [8.141, 1.715, 25.464], [0.548, 8.648, 19.953], [2.885, 5.218, 25.459], [4.243, 8.69, 21.592], [6.11, 1.665, 17.975], [6.766, 8.713, 23.993], [2.921, 6.972, 23.503], [0.4, 3.465, 23.697], [2.889, 1.715, 25.458], [4.177, 6.964, 25.088], [5.329, 1.712, 25.515], [0.47, 5.22, 20.248], [9.547, 1.689, 21.177], [8.139, 8.712, 25.466], [5.758, 1.73, 20.076], [7.985, 10.351, 15.411], [5.862, 5.088, 18.106], [3.242, 3.477, 16.744], [7.671, 0.184, 11.375], [10.193, 7.751, 13.437], [0.37, 1.731, 19.116], [7.207, 7.619, 16.473], [7.938, 3.625, 17.557], [9.655, 3.798, 19.506], [1.998, 6.57, 19.768], [8.099, 7.21, 14.012], [3.232, 9.609, 18.024], [7.882, 10.064, 17.682], [3.258, 4.944, 18.311], [2.816, 8.944, 15.803], [5.033, 2.023, 15.992], [9.89, 6.919, 19.8], [9.635, 1.374, 15.279], [2.734, 0.502, 13.956], [7.104, 9.446, 13.65], [1.522, 7.277, 16.352], [9.104, 1.532, 17.471], [1.427, 5.196, 17.051], [4.498, 3.531, 19.764], [2.186, 4.353, 14.562], [5.485, 8.934, 18.149], [9.562, 8.714, 21.602], [7.055, 5.251, 21.839], [7.799, 4.119, 13.604], [4.39, 5.966, 11.215]]}, "structure_after_r2SCAN": {"cell_angstrom": [10.5, 10.5, 31.0], "elements": "O Si Si Si O O O Si O O O Si Si O Si O Si Si Si O Si O O Si O O O Si Si O O O O O Si O O Si O O Si O O O O Si O O Si O O O O Si O Si O O O Si Si O O Si O O O O O O O O Hf O O Hf O O O O Hf O O Hf Hf O Hf O O O Hf O Hf O O O O O Hf O Hf O O O Hf O O Hf O O Hf Hf O O Hf O O O O Hf Hf O O O O Hf O Hf O O Hf O O O Hf O O O Hf O Hf O O Hf O O O O Lu La O La O O O Lu La Lu O La O Lu O La Lu O O O O O O O La Lu", "tags": "111000111110010001101110010110011100010110000011001010110000011100100001212122111212211222111112212121112212111121222211221111222212112222221121111111111111111111111111111111", "positions_angstrom": [[4.069, 5.788, 13.089], [2.519, 5.415, 13.339], [6.232, 7.726, 9.469], [1.159, 3.825, 6.273], [6.919, 7.622, 6.289], [6.469, 1.469, 6.51], [10.36, 4.346, 10.292], [0.268, 5.2, 11.661], [9.404, 9.527, 12.653], [4.096, 1.915, 12.249], [5.67, 1.483, 10.222], [8.874, 3.632, 6.598], [10.361, 4.846, 8.774], [5.481, 0.173, 13.747], [3.841, 4.795, 6.077], [1.033, 4.197, 7.86], [7.846, 0.888, 7.188], [5.127, 2.651, 11.22], [3.34, 9.268, 10.39], [4.77, 3.497, 5.678], [8.554, 6.456, 15.404], [10.13, 0.728, 10.639], [2.551, 0.254, 16.689], [8.081, 8.376, 7.173], [1.217, 0.791, 8.51], [10.414, 6.758, 11.68], [1.856, 8.238, 7.691], [4.122, 0.412, 12.904], [0.65, 10.378, 9.719], [8.982, 2.022, 6.892], [10.392, 9.069, 9.142], [7.184, 6.4, 19.465], [6.167, 3.613, 11.905], [10.023, 7.08, 15.694], [2.26, 1.358, 7.407], [3.602, 4.779, 7.676], [3.718, 9.927, 8.9], [9.146, 0.421, 11.876], [2.317, 4.683, 5.484], [10.067, 4.45, 12.885], [1.819, 3.408, 15.657], [7.567, 8.204, 8.732], [1.594, 2.268, 6.258], [10.159, 4.002, 5.647], [4.715, 6.122, 5.755], [6.066, 3.047, 6.561], [1.694, 6.657, 13.973], [5.897, 9.344, 9.862], [0.318, 7.854, 8.166], [0.245, 6.421, 8.94], [1.835, 9.835, 10.674], [8.157, 9.908, 6.631], [0.657, 2.322, 15.502], [4.162, 3.597, 8.618], [1.953, 5.1, 11.809], [6.71, 0.264, 9.954], [7.372, 3.883, 6.037], [3.384, 2.216, 8.219], [7.768, 0.681, 8.773], [3.17, 9.232, 7.524], [5.41, 7.195, 6.765], [4.212, 3.758, 10.236], [6.207, 6.934, 10.851], [2.288, 9.949, 15.265], [5.585, 6.609, 8.28], [2.811, 0.039, 6.631], [4.103, 9.799, 11.742], [9.612, 7.793, 7.045], [8.996, 4.578, 7.921], [4.389, 8.449, 6.833], [5.712, 3.369, 8.133], [3.502, 7.682, 10.322], [4.302, 9.804, 24.729], [1.973, 9.785, 19.476], [5.775, 9.805, 23.344], [3.205, -0.554, 21.069], [3.01, 8.061, 25.101], [8.295, 6.303, 23.149], [4.737, 6.258, 19.359], [7.117, 9.798, 19.629], [8.613, 2.771, 21.02], [8.298, 2.804, 23.151], [9.723, 9.458, 19.11], [4.302, 2.804, 24.731], [6.886, 4.557, 23.635], [4.454, 1.128, 21.25], [8.579, 6.351, 21.022], [5.77, 6.305, 23.342], [0.203, 1.054, 25.152], [0.203, 8.056, 25.154], [5.835, 8.115, 19.946], [7.18, 2.826, 19.573], [5.924, 4.534, 19.912], [7.175, 1.082, 21.465], [1.853, 4.528, 21.53], [3.049, 9.805, 23.143], [5.45, 8.053, 25.157], [1.838, 7.924, 21.354], [9.554, 2.804, 24.732], [9.091, 1.582, 12.985], [1.636, 4.559, 23.63], [1.952, 1.105, 21.482], [9.674, 4.542, 21.336], [0.744, 9.691, 14.82], [1.64, 1.056, 23.628], [0.518, 6.308, 23.339], [7.143, 8.028, 21.511], [6.89, 1.054, 23.637], [4.572, -0.6, 19.504], [1.522, 7.916, 17.847], [5.678, 6.398, 17.293], [3.258, 6.257, 21.019], [5.774, 2.805, 23.344], [3.858, 6.084, 16.694], [1.639, 8.057, 23.627], [0.523, 9.806, 23.338], [0.201, 4.556, 25.154], [5.448, 4.556, 25.157], [4.404, 4.556, 21.272], [3.2, 2.764, 21.036], [9.552, 6.305, 24.731], [8.3, 9.798, 23.151], [1.989, 3.036, 19.344], [8.439, 4.861, 15.59], [7.126, 2.487, 15.219], [8.611, 9.833, 21.013], [3.047, 2.807, 23.147], [9.557, 9.802, 24.73], [8.261, 4.557, 25.105], [8.263, 1.057, 25.106], [0.616, 8.072, 19.656], [3.007, 4.561, 25.101], [4.337, 8.047, 21.235], [6.243, 0.994, 17.664], [6.888, 8.055, 23.634], [3.043, 6.314, 23.145], [0.522, 2.807, 23.339], [3.011, 1.058, 25.1], [4.299, 6.307, 24.73], [5.451, 1.054, 25.157], [0.591, 4.562, 19.875], [9.667, 1.054, 20.813], [8.261, 8.054, 25.107], [5.876, 1.102, 19.752], [8.004, 9.832, 15.049], [5.946, 4.465, 17.757], [3.267, 2.918, 16.315], [7.608, 0.139, 11.315], [10.382, 7.769, 13.488], [0.519, 1.087, 18.709], [7.321, 7.121, 16.271], [8.077, 3.098, 17.244], [9.769, 3.16, 19.14], [2.191, 5.792, 19.356], [8.283, 6.931, 13.841], [3.318, 9.081, 17.793], [7.892, 9.51, 17.325], [3.352, 4.298, 17.982], [3.053, 8.556, 15.6], [5.138, 1.563, 15.751], [10.048, 6.295, 19.484], [9.75, 0.744, 14.924], [2.962, 0.35, 14.04], [7.046, 8.92, 13.27], [1.716, 6.697, 16.157], [9.258, 0.955, 17.051], [1.446, 4.589, 16.766], [4.602, 2.881, 19.403], [2.29, 4.117, 14.268], [5.537, 8.32, 17.838], [9.659, 8.095, 21.264], [7.179, 4.606, 21.482], [8.016, 3.782, 13.408], [4.333, 5.923, 11.077]]}, "run_times": ["melt and quench of 2 cells with the learned potential PET-MAD, 64 runs (174 atoms): 2,757 to 5,370 s each on 4 vCPUs (AMD EPYC, Intel Xeon).", "r²SCAN relaxation, 128 runs (174 atoms): 119 to 1,285 s each on 16 vCPUs (AMD EPYC, Intel Xeon).", "HSE06 single point, 3 runs (174 atoms): 583 to 1,109 s each on 16 vCPUs (AMD EPYC, Intel Xeon)."]}